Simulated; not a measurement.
{"formula": "PbSe3", "space_group": "Pnma", "property": "Bader charges", "method": {"name": "r²SCAN+rVV10, with Bader's analysis of the density", "program": "our DFT code", "known_error": "In our tests on over 100 crystals, our DFT code's and VASP's mean charges of an element differed by 0.01 e in the median, and by about 0.3 e at most, in perchlorates, where our DFT code's match a calculation with all the electrons."}, "notes": ["Sites are numbered by element in the order of the structure's list, and are given only where an element's atoms differ by 0.05 e or more.", "A Bader charge is not an oxidation state: in a salt it's usually smaller, and in an alloy it also counts how the atoms share the space.", "Our own script averages the atoms' charges, and gives any maximum of the density on a bond between two like atoms of a non-metal or metalloid to those atoms.", "Electrons between the atoms, as in an electride, count as an atom's unless the density has a maximum there.", "The values leave out spin–orbit coupling."], "caution": "The crystal's structure or ground state is in some doubt; see the notes after the results.", "values": {"mean_charges_e": {"Pb": 0.98, "Se": -0.33}, "charges_of_unlike_sites_e": {"Se1": -0.01, "Se2": -0.48}, "mean_basin_volumes_Å3": {"Pb": 25.6, "Se": 29.4}}, "structure": {"cell": {"a": 8.444, "b": 7.601, "c": 7.096}, "sites": [["Pb", "4c", 0.1224, 0.25, 0.0967], ["Se", "4c", 0.0488, 0.25, 0.5653], ["Se", "8d", 0.1367, 0.4931, 0.751]], "relaxed_in": "r²SCAN+rVV10", "starting_structure": "a calculated one from the Alexandria database"}, "ground_state": {"method": "r²SCAN+rVV10", "program": "our DFT code", "energy_above_hull_meV_per_atom": 99, "magnetic_order": "none"}, "notes_on_the_results": {"notes": ["The remaining notes are on the crystal's structure and ground state.", "The ground state's bands, in r²SCAN+rVV10, touch or overlap only slightly, and that functional can close a real gap.", "Spin–orbit coupling takes the ground state's density of states at the Fermi level from 0.01 to 0.06 per eV per atom."]}, "run_times": {"this_property": ["Our DFT code, r²SCAN+rVV10 single point with Bader charges (16 atoms, 96 k-points): 18 s on 16 vCPUs (AMD EPYC)."]}}